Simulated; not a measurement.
{"material": "amorphous Ta₀.₇Si₀.₃O₂.₃₅ on 4H-SiC", "family": "amorphous insulators on GaN and silicon carbide", "design": {"channel": "4H-SiC", "host": "Ta", "guest": "Si", "share": 0.3, "nitrogen": 0}, "what": "one cell of amorphous Ta₀.₇Si₀.₃O₂.₃₅", "formula": "Ta22O73Si9", "method": "Quenched from the melt with the learned potential PET-MAD, which also gave the vibrations, and relaxed with its cell in r²SCAN (our DFT code). The gap with vibrations is from one snapshot, so its difference from the gap at rest is noisy. A gap is at Γ. It passes over one filled level for every 20 anions, and up to as many empty ones that are spread over fewer than ten atoms. The optical permittivity is from r²SCAN in VASP.", "check_against_measurements": {"summary": "Barriers for holes were compared with 18 photoemission values from three groups, mostly of simple oxides on GaN. A change of insulator within one group's values was 0.63 eV off, against 1.03 eV for predicting no change, but among the metal oxides alone it was hardly better than predicting no change. Barriers for electrons failed the same check (1.6 eV off, no better than no change), and oxynitrides, the interface's own dipole and the other properties are unchecked.", "properties": {"barrier for holes": {"bar": "missed, with an error in a change of 0.63 eV, where 0.5 was allowed and predicting no change gives 1.03", "least_change_taken_as_resolved": "0.65 eV"}}, "failed": {"barrier for electrons": "an error in a change of 1.63 eV, against a bar of 0.50 and 1.60 for predicting no change"}}, "known_limit": "Against 12 measured cases on GaN and SiC, ten of this method's conduction edges were within about 0.8 eV, as often high as low. MgO's was about 3 eV too low, and that of an oxide of Al and Ti 1.5 eV too high. So a change in the barrier for electrons between insulators was no better than predicting none.", "caveats": ["By our own rule, a cell is partly crystallised if its cations' strongest Bragg peak is over half a perfect crystal's. Glassy ones have 0.15 to 0.4 of it, and some lie between.", "The hybrid's gaps of these glasses can miss those of real films by about 2 eV either way. Silica's is 9.9 eV against a measured 8.9 (Afanas'ev and Stesmans, 2000), and MgO's barriers on GaN are 2.3 eV for holes and 0.1 for electrons, against a measured 1.2 and 2.8 (Supardan and colleagues, 2019)."], "quench_ps": 13.8, "partly_crystallised": false, "density_g_cm3": 5.512, "optical_permittivity_zz": 3.199, "gap_ev": {"r2scan": 4.107, "hse06": 5.238, "dielectric_dependent_pbe0": 6.619, "dielectric_dependent_pbe0_with_vibrations": 6.373}, "cations": {"Si": {"anions_around": 4.0, "median_bond_angstrom": 1.623}, "Ta": {"anions_around": 5.5, "median_bond_angstrom": 1.937}}, "largest_force_left_ev_angstrom": 0.03, "structure_from_learned_potential": {"lattice_angstrom": [[11.838, 0.0, 0.0], [0.0, 11.838, 0.0], [0.0, 0.0, 11.838]], "sites_fractional": [["Si", 0.3398, 0.732, 0.8431], ["Si", 0.9177, 0.1937, 0.336], ["O", 0.0212, 0.5575, 0.4327], ["O", 0.7956, 0.4618, 0.815], ["O", 0.8178, 0.2582, 0.888], ["O", 0.6672, 0.3215, 0.3088], ["O", 0.054, 0.1773, 0.7415], ["Ta", 0.7899, 0.4016, 0.2169], ["O", 0.9489, 0.6275, 0.7538], ["O", 0.834, 0.8428, 0.7938], ["Si", 0.265, 0.4466, 0.1601], ["O", 0.6781, 0.7666, 0.4286], ["O", 0.3845, 0.8603, 0.8675], ["O", 0.9515, 0.8984, 0.1853], ["Si", 0.8193, 0.1214, 0.8863], ["Ta", 0.0661, 0.8667, 0.0917], ["O", 0.7089, 0.5379, 0.2596], ["O", 0.5273, 0.6709, 0.2692], ["O", 0.9303, 0.7408, 0.3421], ["O", 0.5566, 0.9485, 0.4193], ["O", 0.7755, 0.9441, 0.3469], ["Ta", 0.0066, 0.474, 0.04], ["Ta", 0.4174, 0.9602, 0.4984], ["O", 0.8604, 0.249, 0.2237], ["Ta", 0.6006, 0.7075, 0.5614], ["O", 0.6558, 0.86, 0.6293], ["O", 0.3958, 0.3379, 0.5221], ["Ta", 0.6025, 0.6578, 0.8896], ["O", 0.2603, 0.713, 0.9555], ["O", 0.5995, 0.2744, 0.9007], ["O", 0.5865, 0.6952, 0.0493], ["O", 0.5644, 0.0158, 0.8398], ["O", 0.8471, 0.4116, 0.3772], ["O", 0.927, 0.8605, 0.5141], ["Ta", 0.5653, 0.1367, 0.9625], ["O", 0.4595, 0.2379, 0.3276], ["Ta", 0.0529, 0.4288, 0.3526], ["Ta", 0.2767, 0.4233, 0.5765], ["O", 0.6237, 0.6448, 0.7074], ["O", 0.8283, 0.1955, 0.4456], ["O", 0.1134, 0.7129, 0.1232], ["O", 0.7707, 0.6646, 0.9206], ["Ta", 0.1083, 0.0887, 0.8888], ["Ta", 0.9348, 0.9115, 0.3579], ["O", 0.158, 0.3931, 0.49], ["O", 0.024, 0.2734, 0.3694], ["O", 0.2576, 0.747, 0.3893], ["Ta", 0.0887, 0.3205, 0.7841], ["O", 0.1337, 0.9992, 0.0206], ["O", 0.4059, 0.1196, 0.4991], ["O", 0.278, 0.8915, 0.5625], ["O", 0.2209, 0.8663, 0.1915], ["O", 0.1574, 0.2323, 0.9179], ["Ta", 0.865, 0.4989, 0.6816], ["O", 0.3685, 0.3593, 0.1395], ["Ta", 0.9552, 0.7021, 0.4921], ["Ta", 0.7201, 0.3816, 0.9406], ["O", 0.4152, 0.7957, 0.131], ["O", 0.7213, 0.0869, 0.98], ["O", 0.6144, 0.4975, 0.918], ["Ta", 0.694, 0.9203, 0.7662], ["O", 0.9818, 0.6113, 0.9843], ["O", 0.2277, 0.0262, 0.7989], ["Ta", 0.2758, 0.7183, 0.1128], ["O", 0.5295, 0.1779, 0.1119], ["O", 0.9935, 0.406, 0.6788], ["O", 0.4561, 0.7689, 0.5453], ["O", 0.6569, 0.3636, 0.1069], ["O", 0.6222, 0.8158, 0.8608], ["Si", 0.4666, 0.2343, 0.4636], ["Ta", 0.259, 0.7358, 0.5581], ["Ta", 0.3905, 0.0042, 0.8079], ["O", 0.8389, 0.6203, 0.5675], ["O", 0.962, 0.069, 0.3313], ["O", 0.4069, 0.1231, 0.9157], ["O", 0.1014, 0.9054, 0.3698], ["O", 0.0116, 0.3924, 0.9048], ["O", 0.2763, 0.7224, 0.7251], ["O", 0.9987, 0.8268, 0.9551], ["O", 0.4437, 0.6467, 0.8569], ["O", 0.1649, 0.4491, 0.0654], ["O", 0.5944, 0.2521, 0.5078], ["Ta", 0.9042, 0.7214, 0.8717], ["Si", 0.2257, 0.8701, 0.3325], ["Si", 0.6568, 0.8786, 0.3522], ["O", 0.3118, 0.572, 0.5563], ["O", 0.8411, 0.4287, 0.0522], ["O", 0.9471, 0.0777, 0.9126], ["O", 0.9737, 0.4585, 0.2072], ["O", 0.5911, 0.5705, 0.4618], ["O", 0.1029, 0.7163, 0.5637], ["O", 0.3299, 0.9534, 0.3626], ["Ta", 0.7352, 0.3194, 0.4614], ["Si", 0.5873, 0.5622, 0.3231], ["O", 0.2283, 0.3784, 0.7239], ["O", 0.4426, 0.9921, 0.6617], ["Si", 0.5433, 0.7557, 0.1639], ["O", 0.7749, 0.0637, 0.7695], ["Ta", 0.5149, 0.3184, 0.2031], ["O", 0.3165, 0.5751, 0.1603], ["O", 0.1951, 0.4324, 0.2774], ["O", 0.5054, 0.4598, 0.2818], ["O", 0.6182, 0.8563, 0.2201], ["O", 0.7673, 0.4019, 0.594]]}, "structure_after_r2scan": {"lattice_angstrom": [[11.543, 0.18, -0.003], [0.18, 12.376, 0.018], [-0.003, 0.018, 11.393]], "sites_fractional": [["Si", 0.3375, 0.7317, 0.8423], ["Si", 0.9231, 0.191, 0.3517], ["O", 0.0172, 0.5547, 0.4355], ["O", 0.8005, 0.4678, 0.8315], ["O", 0.7961, 0.2606, 0.8468], ["O", 0.666, 0.3238, 0.3222], ["O", 0.0597, 0.1982, 0.7104], ["Ta", 0.7936, 0.3894, 0.2173], ["O", 0.9406, 0.6439, 0.7436], ["O", 0.8244, 0.8496, 0.8144], ["Si", 0.2589, 0.4482, 0.1654], ["O", 0.6786, 0.7591, 0.4173], ["O", 0.366, 0.8583, 0.8655], ["O", 0.9559, 0.9191, 0.1779], ["Si", 0.8052, 0.1285, 0.86], ["Ta", 0.075, 0.8869, 0.0825], ["O", 0.7142, 0.525, 0.2509], ["O", 0.5299, 0.6627, 0.275], ["O", 0.9417, 0.749, 0.3328], ["O", 0.5561, 0.9408, 0.4212], ["O", 0.773, 0.9374, 0.3412], ["Ta", 0.0006, 0.4714, 0.0359], ["Ta", 0.4197, 0.9797, 0.5], ["O", 0.8588, 0.2409, 0.2345], ["Ta", 0.6277, 0.69, 0.5591], ["O", 0.6666, 0.8367, 0.6273], ["O", 0.3981, 0.341, 0.5478], ["Ta", 0.61, 0.6487, 0.892], ["O", 0.2605, 0.703, 0.9594], ["O", 0.5793, 0.2717, 0.9062], ["O", 0.5875, 0.6797, 0.0539], ["O", 0.562, 0.9952, 0.8787], ["O", 0.8567, 0.4031, 0.3871], ["O", 0.9289, 0.8558, 0.5166], ["Ta", 0.5583, 0.1378, 0.9735], ["O", 0.4549, 0.2479, 0.3456], ["Ta", 0.0416, 0.4199, 0.366], ["Ta", 0.2738, 0.4336, 0.5823], ["O", 0.6732, 0.6175, 0.7118], ["O", 0.8377, 0.2044, 0.4699], ["O", 0.1102, 0.7332, 0.1354], ["O", 0.7744, 0.6711, 0.9334], ["Ta", 0.1065, 0.104, 0.8586], ["Ta", 0.9387, 0.914, 0.3607], ["O", 0.15, 0.3868, 0.5052], ["O", 0.0344, 0.2648, 0.3721], ["O", 0.2845, 0.7672, 0.3697], ["Ta", 0.0772, 0.336, 0.7655], ["O", 0.1258, 0.0116, 0.996], ["O", 0.4027, 0.1306, 0.5225], ["O", 0.3122, 0.883, 0.5651], ["O", 0.2269, 0.8845, 0.1771], ["O", 0.1519, 0.2356, 0.9036], ["Ta", 0.8352, 0.5231, 0.6871], ["O", 0.3648, 0.3614, 0.1424], ["Ta", 0.9614, 0.7023, 0.4847], ["Ta", 0.7075, 0.373, 0.9352], ["O", 0.4117, 0.7873, 0.1324], ["O", 0.7242, 0.1069, 0.9766], ["O", 0.6037, 0.4898, 0.913], ["Ta", 0.6804, 0.9114, 0.7667], ["O", 0.9849, 0.6083, 0.9846], ["O", 0.2368, 0.0378, 0.7749], ["Ta", 0.2701, 0.7128, 0.1233], ["O", 0.5264, 0.1768, 0.1286], ["O", 0.9753, 0.4288, 0.6758], ["O", 0.4703, 0.7176, 0.5624], ["O", 0.6534, 0.353, 0.1093], ["O", 0.6081, 0.7979, 0.848], ["Si", 0.4663, 0.2396, 0.4861], ["Ta", 0.2831, 0.7306, 0.5474], ["Ta", 0.3956, 0.9974, 0.8118], ["O", 0.826, 0.6353, 0.5509], ["O", 0.9568, 0.0666, 0.3523], ["O", 0.4014, 0.1199, 0.9135], ["O", 0.108, 0.9084, 0.3697], ["O", 0.0032, 0.3868, 0.9024], ["O", 0.2725, 0.7189, 0.7189], ["O", 0.0158, 0.8226, 0.9466], ["O", 0.4491, 0.6513, 0.8466], ["O", 0.162, 0.4491, 0.062], ["O", 0.5988, 0.2472, 0.5288], ["Ta", 0.9091, 0.7253, 0.8765], ["Si", 0.2362, 0.886, 0.3227], ["Si", 0.6568, 0.871, 0.3476], ["O", 0.3057, 0.5707, 0.5336], ["O", 0.8361, 0.4131, 0.0481], ["O", 0.9405, 0.0919, 0.8756], ["O", 0.9665, 0.4477, 0.2071], ["O", 0.6118, 0.5573, 0.4609], ["O", 0.1205, 0.7198, 0.5399], ["O", 0.326, 0.9781, 0.3618], ["Ta", 0.7347, 0.3209, 0.4773], ["Si", 0.5923, 0.5525, 0.32], ["O", 0.2219, 0.4056, 0.736], ["O", 0.4785, 0.9852, 0.67], ["Si", 0.5407, 0.7451, 0.1669], ["O", 0.7478, 0.0565, 0.7561], ["Ta", 0.5114, 0.3186, 0.2118], ["O", 0.3065, 0.5713, 0.1701], ["O", 0.1867, 0.4288, 0.2847], ["O", 0.5034, 0.4597, 0.2816], ["O", 0.6133, 0.8464, 0.2141], ["O", 0.752, 0.4158, 0.6033]]}, "run_times": ["r²SCAN and HSE06 on the channel's crystal in our DFT code (8 atoms): 8 s on 16 vCPUs (Intel Xeon).", "melt, quench and vibrations of the glass with PET-MAD, 6 runs (104 atoms): 1,249 to 1,874 s each on 4 vCPUs (AMD EPYC, Intel Xeon).", "r²SCAN relaxation of the glass in our DFT code, 6 runs (104 atoms): 142 to 403 s each on 16 vCPUs (AMD EPYC, Intel Xeon).", "levels of the glass in our DFT code, once with HSE06 and twice with dielectric-dependent PBE0, 6 runs (104 atoms): 232 to 567 s each on 16 vCPUs (AMD EPYC, Intel Xeon).", "melt and quench of the insulator on the channel with PET-MAD, 10 runs (277 atoms): 1,370 to 3,305 s each on 16 vCPUs (AMD EPYC).", "r²SCAN relaxation of the stack in our DFT code, 10 runs (373 atoms): 238 to 424 s each on 16 vCPUs (AMD EPYC, Intel Xeon)."]}